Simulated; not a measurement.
{"formula": "C4H8ClN5", "space_group": "P-1", "property": "band gap", "method": {"name": "HSE06, without phonons or spin–orbit coupling, but for the values that name the coupling", "program": "dft", "known_error": "In our tests on crystals of molecules or rare-gas atoms, HSE06's gap was 2 to 4.6 eV narrower than our G₀W₀'s and 3.8 narrower than one measured band gap, though 0.3 above one edge of absorption."}, "notes": ["HSE06's band edges were sought on its k-mesh, at points where the ground state's bands lie at or near their edges, and where its own levels pointed to a narrower gap. So a place that symmetry doesn't fix is usually taken from those bands, and is only rough.", "Coordinates of k are in the reciprocal axes of the conventional cell."], "caution": "The crystal's structure or ground state is in some doubt; see the notes after the results.", "structure": {"cell": {"a": 5.274, "b": 7.901, "c": 9.35, "alpha": 67.73, "beta": 77.37, "gamma": 69.88}, "sites": [["C", "2i", 0.0231, 0.3649, 0.3382], ["C", "2i", 0.0372, 0.9474, 0.8532], ["C", "2i", 0.0817, 0.8527, 0.7375], ["C", "2i", 0.2888, 0.789, 0.5157], ["H", "2i", 0.0641, 0.0896, 0.7978], ["H", "2i", 0.1631, 0.0442, 0.0828], ["H", "2i", 0.151, 0.5489, 0.3888], ["H", "2i", 0.1878, 0.2986, 0.1329], ["H", "2i", 0.1909, 0.8618, 0.9355], ["H", "2i", 0.2971, 0.514, 0.2122], ["H", "2i", 0.4365, 0.0785, 0.6179], ["H", "2i", 0.5016, 0.7642, 0.3085], ["N", "2i", 0.0621, 0.2697, 0.2364], ["N", "2i", 0.1516, 0.6659, 0.5346], ["N", "2i", 0.1649, 0.4842, 0.3095], ["N", "2i", 0.2583, 0.8858, 0.6156], ["N", "2i", 0.4659, 0.8257, 0.392], ["Cl", "2i", 0.4028, 0.3261, 0.9141]], "relaxed_in": "r²SCAN+rVV10", "starting_structure": "a measured one from the Crystallography Open Database"}, "values": {"band_gap_eV": 4.81, "gap_type": "indirect", "valence_top_at": "near k = (0.24, −0.26, 0.08)", "conduction_bottom_at": "zone-boundary point k = (0.5, 0, 0)", "least_direct_gap_eV": 4.84, "least_direct_gap_at": "zone-boundary point k = (0.5, 0, 0)", "band_gap_with_spin_orbit_eV": 4.81}, "ground_state": {"method": "r²SCAN+rVV10", "program": "dft", "energy_above_hull_meV_per_atom": 69, "band_gap_eV": 3.86, "magnetic_order": "none"}, "notes_on_the_results": {"notes": ["Spin–orbit coupling doesn't change the gap in r²SCAN on this structure, and so is taken not to change HSE06's.", "The remaining notes are on the crystal's structure and ground state.", "Its volume ends 5% smaller and its cell's a ends 7% shorter than in the measured structure from which it began. The calculation leaves out thermal and zero-point expansion."]}, "run_times": {"this_property": ["HSE06 single point with band energies (36 atoms, 24 k-points, bands at 5 k-points): 29 s on 16 vCPUs (Intel Xeon).", "r²SCAN single point, 2 runs (36 atoms): 6 s (36 k-points) and 8 s (140 k-points) on 16 vCPUs.", "r²SCAN single point with band energies, 2 runs (36 atoms, 36 k-points): 10 s (bands at 22 k-points) and 15 s (bands at 116 k-points) on 16 vCPUs (Intel Xeon).", "r²SCAN+SOC single point with band energies (36 atoms, 36 k-points, with a search for the band edges over many further k-points): 24 s on 16 vCPUs (Intel Xeon).", "Together these used 25 vCPU-minutes.", "Of these, the runs added for a study of the band edges with spin–orbit coupling (methods run: r²SCAN, r²SCAN+SOC) used 17 vCPU-minutes.", "A calculation may also rest on runs that weren't added for it."]}}